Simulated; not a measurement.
{"series": "MoO2I2* + H* → MoO2I* + HI*, on the clean faces of conductors", "what_changes": "the face", "about": "These values are gathered from the members' own records, and the series may have further members that aren't given here. A pair of members is compared in the methods that have both. The methods disagree on it if two put it in opposite orders, each by more than any stated margin, and it's otherwise too close to tell if one is within that margin. Signs are counted likewise. A percentage is null where the mean size is within the margin. Agreement between methods doesn't show that they're right.", "quantities": [{"quantity": "the reaction's energy, in eV", "methods_and_checks": ["Plane-wave PAW DFT. rev-vdW-DF2 made the structures and vibrations, from starts that learned potentials proposed, and r²SCAN+rVV10, optB88-vdW and RPBE are single points on those structures. optB88-vdW is close kin to rev-vdW-DF2, so their agreement shows little, and RPBE has no dispersion, so it binds large fragments too weakly. A star marks what is adsorbed. Each fragment is alone in its cell on a clean face, where a film that grows is crowded and rough. Energies are electronic, with no zero-point energy unless they say so. Against 9 binding energies of H, O and small molecules on Ru, Rh and Ir, derived from measurements, the mean absolute error was 0.33 eV (29% of the mean size) in rev-vdW-DF2, 0.49 (43%) in r²SCAN+rVV10, 0.33 (29%) in optB88-vdW and 0.29 (25%) in RPBE. In rev-vdW-DF2, all of them were too strong. RPBE's error is mostly that of NH₃ and two alkanes, which it binds too weakly or not at all. In rev-vdW-DF2, 7 differences between them of over 0.2 eV (0.61 on average) were 25% off, and 100% had the right sign. So rev-vdW-DF2 missed our pass mark (0.2 eV and 25%, with differences under 50% off and 85% right in sign). Trends between faces are barely tested. No measured case had a halogen, a precursor or a large ligand, or was on Mo or a compound. In all 26 whole reactions that were checked against tabulated enthalpies (of metal halides, carbonyls and RuO₄), all four methods put the way from the gaseous precursor to the film too far uphill, by a mean 1.6 to 1.9 eV a molecule (47% to 57% of the mean size). Their spread doesn't show this error, and how it's shared among the steps is unknown."], "members": [{"member": "Mo(110)", "note": "MoO2I* is 0.47 eV higher in rev-vdW-DF2 in the lowest pose found with no bond past the usual limit.", "rev-vdW-DF2": 2.09, "r²SCAN+rVV10": 2.36, "optB88-vdW": 2.06, "RPBE": 1.98}, {"member": "Mo(111)", "note": "MoO2I2* is 0.21 eV higher in rev-vdW-DF2 in the lowest pose found with no bond past the usual limit. MoO2I* has a pose 0.33 eV lower in rev-vdW-DF2 that counts as broken, though its Mo–I distance is only 3.57 Å, so its energy depends on where a bond is taken to end.", "rev-vdW-DF2": 2.28, "r²SCAN+rVV10": 2.48, "optB88-vdW": 2.32, "RPBE": 2.22}, {"member": "Mo(321)", "rev-vdW-DF2": 2.28, "r²SCAN+rVV10": 2.53, "optB88-vdW": 2.27, "RPBE": 2.22}], "agreement": {"margin": 0.05, "all methods but RPBE": {"on_each_member's_sign": {"agree": 3, "disagree": 0}, "on_each_pair's_order": {"agree": 2, "disagree": 0, "too_close_to_tell": 1}}, "all methods": {"on_each_member's_sign": {"agree": 3, "disagree": 0}, "on_each_pair's_order": {"agree": 2, "disagree": 0, "too_close_to_tell": 1}}, "r²SCAN+rVV10 against rev-vdW-DF2": {"on_each_member's_sign": {"agree": 3, "disagree": 0}, "on_each_pair's_order": {"agree": 2, "disagree": 0, "too_close_to_tell": 1}, "mean_difference": 0.24, "mean_absolute_difference_as_percent_of_the_mean_size": 10.8, "mean_absolute_difference_in_changes_between_members_as_percent_of_their_mean_size": 36.8}, "optB88-vdW against rev-vdW-DF2": {"on_each_member's_sign": {"agree": 3, "disagree": 0}, "on_each_pair's_order": {"agree": 2, "disagree": 0, "too_close_to_tell": 1}, "mean_difference": 0.0, "mean_absolute_difference_as_percent_of_the_mean_size": 1.2, "mean_absolute_difference_in_changes_between_members_as_percent_of_their_mean_size": 36.8}, "RPBE against rev-vdW-DF2": {"on_each_member's_sign": {"agree": 3, "disagree": 0}, "on_each_pair's_order": {"agree": 2, "disagree": 0, "too_close_to_tell": 1}, "mean_difference": -0.0767, "mean_absolute_difference_as_percent_of_the_mean_size": 3.5, "mean_absolute_difference_in_changes_between_members_as_percent_of_their_mean_size": 26.3}}}, {"quantity": "the barrier, as the rise from the reactants to the highest of them, the top and the products, in eV", "methods_and_checks": ["Plane-wave PAW DFT. rev-vdW-DF2 made the structures and vibrations, from starts that learned potentials proposed, and r²SCAN+rVV10, optB88-vdW and RPBE are single points on those structures. optB88-vdW is close kin to rev-vdW-DF2, so their agreement shows little, and RPBE has no dispersion, so it binds large fragments too weakly. A star marks what is adsorbed. Each fragment is alone in its cell on a clean face, where a film that grows is crowded and rough. Energies are electronic, with no zero-point energy unless they say so. Against 15 barriers of small molecules on Ru, Rh, Ir and NiAl, derived from measurements (three are those of functionals that match molecular beams, one of them RPBE), the mean absolute error was 0.41 eV (46% of the mean size) in rev-vdW-DF2, 0.50 (55%) in r²SCAN+rVV10, 0.35 (39%) in optB88-vdW and 0.16 (18%) in RPBE. On average rev-vdW-DF2 put the 7 from the gas 0.56 eV (77%) too low, the 5 splittings on the surface 0.29 eV (31%) too low and the 3 recombinations 0.28 eV (22%) too high. In rev-vdW-DF2, 29 differences between them of over 0.2 eV (0.87 on average) were 58% off, and 86% had the right sign. So rev-vdW-DF2 missed our pass mark (0.2 eV and 25%, with differences under 50% off and 85% right in sign). RPBE met it. Trends between faces are barely tested. No measured case had a halogen, a precursor or a large ligand, or was on Mo or a silicide. In all 26 whole reactions that were checked against tabulated enthalpies (of metal halides, carbonyls and RuO₄), all four methods put the way from the gaseous precursor to the film too far uphill, by a mean 1.6 to 1.9 eV a molecule (47% to 57% of the mean size). Their spread doesn't show this error, and how it's shared among the steps is unknown."], "members": [{"member": "Mo(110)", "note": "On the lowest proposed path DFT found no saddle, and its products relaxed straight back to the reactants. The path may rise further, so the barrier is a lower bound for it. MoO2I* is 0.47 eV higher in rev-vdW-DF2 in the lowest pose found with no bond past the usual limit.", "rev-vdW-DF2": 2.26, "r²SCAN+rVV10": 2.4, "optB88-vdW": 2.26, "RPBE": 2.2}, {"member": "Mo(111)", "note": "On the lowest proposed path DFT found no saddle, and its products relaxed straight back to the reactants. The path may rise further, so the barrier is a lower bound for it. MoO2I2* is 0.21 eV higher in rev-vdW-DF2 in the lowest pose found with no bond past the usual limit. MoO2I* has a pose 0.33 eV lower in rev-vdW-DF2 that counts as broken, though its Mo–I distance is only 3.57 Å, so its energy depends on where a bond is taken to end.", "rev-vdW-DF2": 2.28, "r²SCAN+rVV10": 2.48, "optB88-vdW": 2.32, "RPBE": 2.22}, {"member": "Mo(321)", "note": "On the lowest proposed path DFT couldn't converge this step's saddle, so the barrier is only an estimate, which may be too high or too low. ", "rev-vdW-DF2": 2.28, "r²SCAN+rVV10": 2.53, "optB88-vdW": 2.27, "RPBE": 2.22}], "agreement": {"margin": 0.05, "all methods but RPBE": {"on_each_member's_sign": {"agree": 3, "disagree": 0}, "on_each_pair's_order": {"agree": 0, "disagree": 0, "too_close_to_tell": 3}}, "all methods": {"on_each_member's_sign": {"agree": 3, "disagree": 0}, "on_each_pair's_order": {"agree": 0, "disagree": 0, "too_close_to_tell": 3}}, "r²SCAN+rVV10 against rev-vdW-DF2": {"on_each_member's_sign": {"agree": 3, "disagree": 0}, "on_each_pair's_order": {"agree": 0, "disagree": 0, "too_close_to_tell": 3}, "mean_difference": 0.197, "mean_absolute_difference_as_percent_of_the_mean_size": 8.7, "mean_absolute_difference_in_changes_between_members_as_percent_of_their_mean_size": null}, "optB88-vdW against rev-vdW-DF2": {"on_each_member's_sign": {"agree": 3, "disagree": 0}, "on_each_pair's_order": {"agree": 0, "disagree": 0, "too_close_to_tell": 3}, "mean_difference": 0.01, "mean_absolute_difference_as_percent_of_the_mean_size": 0.7, "mean_absolute_difference_in_changes_between_members_as_percent_of_their_mean_size": null}, "RPBE against rev-vdW-DF2": {"on_each_member's_sign": {"agree": 3, "disagree": 0}, "on_each_pair's_order": {"agree": 0, "disagree": 0, "too_close_to_tell": 3}, "mean_difference": -0.06, "mean_absolute_difference_as_percent_of_the_mean_size": 2.6, "mean_absolute_difference_in_changes_between_members_as_percent_of_their_mean_size": null}}}]}